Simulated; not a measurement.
{"formula": "Ag2SiSe3", "space_group": "Cc", "property": "Raman spectrum", "method": {"name": "harmonic modes at Γ, from force constants by displacements in r²SCAN+rVV10, and Born charges and Raman tensors by perturbation theory in r²SCAN, with Placzek's formula for a powder's areas at 532 nm and 300 K, off resonance", "program": "The DFT code, with our own scripts for the modes, their symmetries and their areas", "known_error": "In our tests on 40 insulators, half of 110 measured Raman lines were met within 1.4%, and nine in ten within 7%; the line of largest area was the one that is measured strongest in 8 of 10 crystals (whose spectra we took from memory), and no efficiency was set against a measured one."}, "notes": ["Strongest means of largest area. Widths aren't calculated, and a narrow line may stand taller.", "Only a few kinds of bond are examined in naming a mode's motion, so it may also stretch others.", "Stability away from Γ wasn't calculated.", "The remaining notes are on the crystal's structure and ground state.", "r²SCAN+rVV10 puts Cu's and Ag's filled d levels too high, so such a compound's gap is typically 0.6 to 1.1 eV too narrow, and can close."], "caution": "Some of these results are doubtful; see the notes after them.", "structure": {"cell": {"a": 6.525, "b": 12.855, "c": 6.593, "beta": 91.05}, "sites": [["Ag", "4a", 0.1171, 0.1327, 0.1661], ["Ag", "4a", 0, 0.2659, 0.5], ["Si", "4a", 0.5052, 0.0734, 0.5328], ["Se", "4a", 0.1658, 0.439, 0.3517], ["Se", "4a", 0.1146, 0.2755, 0.8966], ["Se", "4a", 0.1638, 0.0666, 0.5377]], "relaxed_in": "r²SCAN+rVV10", "starting_structure": "a calculated one from the Open Quantum Materials Database"}, "values": {"lines_allowed_by_symmetry": 33, "strongest_line_cm-1": 214, "strongest_line_percent_of_area": 20, "strongest_line_efficiency_1e-9_per_cm_per_sr": 1600, "total_efficiency_1e-9_per_cm_per_sr": 7700, "lines": [{"frequency_cm-1": 38, "symmetry": "A″", "area_percent_of_strongest": null, "kinetic_energy_and_motion": "Ag 87%"}, {"frequency_cm-1": 46, "symmetry": "A′", "area_percent_of_strongest": null, "kinetic_energy_and_motion": "Ag 80%, Se 19%"}, {"frequency_cm-1": 49, "symmetry": "A″", "area_percent_of_strongest": null, "kinetic_energy_and_motion": "Ag 83%, Se 16%"}, {"frequency_cm-1": 52, "symmetry": "A″", "area_percent_of_strongest": 1, "kinetic_energy_and_motion": "Ag 68%, Se 31%"}, {"frequency_cm-1": 55, "symmetry": "A′", "area_percent_of_strongest": 7, "kinetic_energy_and_motion": "Ag 63%, Se 36%"}, {"frequency_cm-1": 60, "symmetry": "A′", "area_percent_of_strongest": 10, "kinetic_energy_and_motion": "Ag 72%, Se 25%"}, {"frequency_cm-1": 69, "symmetry": "A′", "area_percent_of_strongest": 37, "kinetic_energy_and_motion": "Se 47%, Ag 46%"}, {"frequency_cm-1": 74, "symmetry": "A″", "area_percent_of_strongest": "<1", "kinetic_energy_and_motion": "Ag 72%, Se 23%"}, {"frequency_cm-1": 84, "symmetry": "A′", "area_percent_of_strongest": 11, "kinetic_energy_and_motion": "Ag 86%"}, {"frequency_cm-1": 85, "symmetry": "A″", "area_percent_of_strongest": 5, "kinetic_energy_and_motion": "Se 62%, Ag 29%"}, {"frequency_cm-1": 92, "symmetry": "A′", "area_percent_of_strongest": 11, "kinetic_energy_and_motion": "Se 46%, Ag 45%"}, {"frequency_cm-1": 93, "symmetry": "A″", "area_percent_of_strongest": 8, "kinetic_energy_and_motion": "Ag 73%, Se 26%"}, {"frequency_cm-1": 112, "symmetry": "A″", "area_percent_of_strongest": 3, "kinetic_energy_and_motion": "Se 48%, Ag 46%"}, {"frequency_cm-1": 114, "symmetry": "A′", "area_percent_of_strongest": 6, "kinetic_energy_and_motion": "Se 93%"}, {"frequency_cm-1": 124, "symmetry": "A″", "area_percent_of_strongest": 7, "kinetic_energy_and_motion": "Se 82%, Ag 15%"}, {"frequency_cm-1": 131, "symmetry": "A′", "area_percent_of_strongest": 13, "kinetic_energy_and_motion": "Se 79%"}, {"frequency_cm-1": 141, "symmetry": "A″", "area_percent_of_strongest": 3, "kinetic_energy_and_motion": "Se 84%"}, {"frequency_cm-1": 145, "symmetry": "A′", "area_percent_of_strongest": 7, "kinetic_energy_and_motion": "Se 61%, Ag 36%"}, {"frequency_cm-1": 145, "symmetry": "A″", "area_percent_of_strongest": 15, "kinetic_energy_and_motion": "Se 80%, Ag 17%"}, {"frequency_cm-1": 158, "symmetry": "A′", "area_percent_of_strongest": 36, "kinetic_energy_and_motion": "Se 73%, Ag 26%"}, {"frequency_cm-1": 164, "symmetry": "A″", "area_percent_of_strongest": 9, "kinetic_energy_and_motion": "Se 80%, Ag 15%"}, {"frequency_cm-1": 170, "symmetry": "A′", "area_percent_of_strongest": 49, "kinetic_energy_and_motion": "Se 87%"}, {"frequency_cm-1": 191, "symmetry": "A″", "area_percent_of_strongest": 21, "kinetic_energy_and_motion": "Se 96%"}, {"frequency_cm-1": 196, "symmetry": "A′", "area_percent_of_strongest": 62, "kinetic_energy_and_motion": "Se 71%, Ag 28%"}, {"frequency_cm-1": 206, "symmetry": "A″", "area_percent_of_strongest": 13, "kinetic_energy_and_motion": "Se 67%, Ag 33%"}, {"frequency_cm-1": 214, "symmetry": "A′", "area_percent_of_strongest": 100, "kinetic_energy_and_motion": "Se 91%"}, {"frequency_cm-1": 220, "symmetry": "A″", "area_percent_of_strongest": "<1", "kinetic_energy_and_motion": "Se 95%"}, {"frequency_cm-1": 320, "symmetry": "A′", "area_percent_of_strongest": 5, "kinetic_energy_and_motion": "Si 75%, Se 25%; stretches Si–Se"}, {"frequency_cm-1": 374, "symmetry": "A″", "area_percent_of_strongest": "<1", "kinetic_energy_and_motion": "Si 87%; stretches Si–Se"}, {"frequency_cm-1": 394, "symmetry": "A″", "area_percent_of_strongest": "<1", "kinetic_energy_and_motion": "Si 83%, Se 17%; stretches Si–Se"}, {"frequency_cm-1": 413, "symmetry": "A′", "area_percent_of_strongest": 28, "kinetic_energy_and_motion": "Si 83%, Se 17%; stretches Si–Se"}, {"frequency_cm-1": 444, "symmetry": "A″", "area_percent_of_strongest": 4, "kinetic_energy_and_motion": "Si 82%, Se 17%; stretches Si–Se"}, {"frequency_cm-1": 460, "symmetry": "A′", "area_percent_of_strongest": 19, "kinetic_energy_and_motion": "Si 84%, Se 16%; stretches Si–Se"}], "optical_modes_by_where_symmetry_allows_them": {"Raman and infrared": "16A′ + 17A″"}, "mean_electronic_permittivity": 7.69}, "ground_state": {"method": "r²SCAN+rVV10", "program": "dft", "energy_above_hull_meV_per_atom": 10, "magnetic_order": "none"}, "notes_on_the_results": {"notes": ["Its lines under 50 cm⁻¹ aren't counted among the strongest, in the shares or in the efficiencies. They lie close to the laser's own line, and their areas go nearly as the inverse square of an unsure frequency. As calculated, and in percent of the strongest line above 50 cm⁻¹, those areas are 2 at 38, 20 at 46 and 1 at 49 cm⁻¹.", "In the vibration at 214 cm⁻¹, with the largest move of an atom taken as 0.1 Å, the first-order changes of length include +0.05 to +0.09 Å for Si–Se (2.23 to 2.36 Å long, and changing most at 2.36) and −0.11 to +0.05 Å for Ag–Se (2.55 to 2.79 Å long, and changing most at 2.55).", "For the three strongest lines above 50 cm⁻¹, the sites with at least 15% of the kinetic energy are: Se2 (35%), Se3 (31%) and Se1 (26%) in the A′ line at 214 cm⁻¹; Se3 (28%), Se2 (28%), Ag1 (24%) and Se1 (15%) in the A′ line at 196 cm⁻¹; Se3 (52%) and Se2 (29%) in the A′ line at 170 cm⁻¹. An element's sites are numbered in the structure's order.", "With a least direct gap of only 1.66 eV in r²SCAN+rVV10, the Raman strengths are rough, and in our test a gap of 1.2 eV gave ZnO the wrong strongest line. They grow fast as a gap narrows, so any error in the gap shows in them, and a laser of 2.33 eV that is near the real gap, or above it, gives other strengths, by resonance.", "Polar modes are given at their transverse frequencies, with only the Raman area that is scattered within about 15 cm⁻¹ of those. Their longitudinal and oblique waves scatter at other frequencies, up to 479 cm⁻¹, and are left out of the lines, the total and the shares.", "The remaining notes are on the crystal's structure and ground state.", "The crystal's relaxation moved far from the starting structure."]}, "run_times": {"this_property": ["r²SCAN+rVV10 finite-difference Γ-point phonons with their ground state (12 atoms, 60 k-points): 3.9 min on 16 vCPUs (AMD EPYC).", "r²SCAN DFPT permittivity and Born charges with their ground state (12 atoms, 60 k-points, 6×6×6 k-mesh for the density and further k-points of its own for the field's response): 2.2 min on 16 vCPUs (AMD EPYC).", "r²SCAN DFPT Raman tensors and χ⁽²⁾ with their ground state (12 atoms, 4×4×4 k-mesh, 7×7×7 k-mesh for the density and further k-points of its own for the field's response): 15 min on 16 vCPUs (Intel Xeon).", "Together these used 5.6 vCPU-hours."]}}